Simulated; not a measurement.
{"formula": "RbTe2O6", "space_group": "Fd-3m", "property": "electric field gradients and quadrupole couplings", "method": {"name": "r²SCAN", "program": "dft", "known_error": "These runs use's own PAW data, which differ from the ground state's."}, "notes": ["The gradients are for atoms at rest. Vzz is the tensor's principal value of largest size. A coupling is the size of eQVzz/h, for the isotope's tabulated quadrupole moment Q (Stone, IAEA, INDC(NDS)-0833, 2021).", "Spin–orbit coupling is left out, which can move the gradients at and beside Te. In our tests it moved some heavy elements' by next to nothing, and Bi's in Bi₂Se₃ by over half.", "The remaining notes are on the crystal's structure and ground state.", "A real form can lie above another if it is made at high pressure or temperature. DFT can also misrank two forms, as r²SCAN puts rutile above anatase, and hcp Co above bcc."], "caution": "Some of these results are doubtful; see the notes after them.", "values": {"sites": {"Rb": {"Vzz_1e21_V_per_m2": 0.0}, "Te": {"Vzz_1e21_V_per_m2": -6.09, "asymmetry": 0.0}, "O": {"Vzz_1e21_V_per_m2": 15.4, "asymmetry": 0.35, "Vzz_axis": "along ⟨110⟩", "isotope": "17O", "quadrupole_coupling_size_MHz": 9.51, "highest_NQR_line_MHz": 2.79}}}, "structure": {"origin_choice": 2, "cell": {"a": 10.402}, "sites": [["Rb", "8a", 0.125, 0.125, 0.125], ["Te", "16d", 0.5, 0.5, 0.5], ["O", "48f", 0.4317, 0.125, 0.125]], "relaxed_in": "r²SCAN", "starting_structure": "a calculated one from the Materials Project"}, "ground_state": {"method": "r²SCAN", "program": "dft", "energy_above_hull_meV_per_atom": 13, "magnetic_order": "none"}, "notes_on_the_results": {"notes": ["By Löwdin's projections in the DFT code, O's p orbital along the axis of Vzz holds 1.42 electrons, and the two across it 1.84 each on average. These counts move charge from anions to cations, so they compare only between sites with like neighbours, and to about 0.03 electron. In our tests such counts followed large changes of a gradient, but not always those of about 10%.", "At Te, a coarser mesh of k-points may change the gradient by up to a quarter, or by 0.04 × 10²¹ V/m² where it is small.", "The remaining notes are on the crystal's structure and ground state.", "The crystal lies 13 meV per atom above another structure of this formula, one built by analogy with a form of KTe₂O₆, in space group C2/m.", "The ground state's bands, in r²SCAN, touch or overlap only slightly, and that functional can close a real gap."]}, "run_times": {"this_property": ["r²SCAN single point with electric field gradients (18 atoms, 9×9×9 k-mesh): 33 s on 4 vCPUs (Intel Xeon).", "r²SCAN single point with electric field gradients on a coarser k-mesh as a check (18 atoms, 7×7×7 k-mesh): 16 s on 4 vCPUs (Intel Xeon).", "r²SCAN single point (18 atoms, 5×5×5 k-mesh): 8 s on 4 vCPUs (AMD EPYC).", "Together these used 3.8 vCPU-minutes."]}}